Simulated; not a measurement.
{"formula": "Ti3Ir", "space_group": "Pm-3n", "property": "relaxed structure and ground state", "method": {"name": "r²SCAN", "program": "VASP 6.6.1", "in_general": "The crystal is relaxed with density functional theory in VASP, a plane-wave PAW code, using r²SCAN, a meta-GGA functional, with spin. DFT starts from a learned potential's guess (PET-MAD or PET-OMat) where that lies near the starting structure, and from the starting structure too where the guess goes far. A few collinear magnetic orders are tried wherever a moment survives, and the relaxation keeps the starting symmetry unless such an order lowers it. All this is at 0 K, for perfectly ordered crystals, without zero-point energy, spin–orbit coupling, a Hubbard U or long-range dispersion forces. VASP gives the energies, forces and stresses, and our own optimiser moves the atoms and the cell, with the stress corrected for the finite cutoff."}, "values": {"volume_Å3_per_atom": 15.66, "density_g_per_cm3": 8.9, "formation_energy_eV_per_atom": -0.618, "cohesive_energy_eV_per_atom": 5.89, "band_gap_eV": 0.0, "magnetic_order": "ferrimagnetic", "net_spin_moment_μB_per_formula_unit": 0.34, "largest_atomic_spin_moment_μB": 0.34}, "structure": {"cell": {"a": 5.003}, "sites": [["Ti", "6c", 0.25, 0, 0.5], ["Ir", "2a", 0, 0, 0]], "relaxed_in": "r²SCAN", "starting_structure": "a measured one from the Crystallography Open Database", "before_relaxation": {"space_group": "Pm-3n", "cell": {"a": 5.009}, "sites": [["Ti", "6c", 0.25, 0, 0.5], ["Ir", "2a", 0, 0, 0]]}}, "measured": ["Measured at an unlisted temperature: a = 5.009 Å (Eremenko et al., Soviet Powder Metallurgy and Metal Ceramics 5, 487, 1966; COD 1537950). The relaxed volume is 0.4% smaller."], "notes_on_the_results": {"notes": ["Relaxed Ti₃Ir: space group Pm-3n, 8 atoms in the primitive cell, 15.66 Å³ per atom, 8.90 g/cm³", "Neighbours: Ti has 10 Ti (2 at 2.50 and 8 at 3.06 Å) and 4 Ir at 2.80 Å. Ir has 12 Ti at 2.80 Å [icosahedron].", "Formation energy: −0.618 eV per atom, from ω-Ti (space group P6/mmm, lower in r²SCAN than its usual form) and fcc Ir (space group Fm-3m).", "Magnetism: undecided, since the lowest states are too close to rank with confidence. One has a net moment of 1.2 μB per formula unit, and the results here are for another, which is ferrimagnetic, with a net moment of 0.34 μB per formula unit (μ₀M = 0.064 T). Spins are parallel out to 2.50 Å, and opposed in 2/3 of the Ti–Ti pairs at 3.06 Å. The moments within atomic spheres, whose radii are about 0.4 of each atom's shortest bond and so grow with it, are Ti 0.30 and −0.34 μB. DFT often gives a metal weak moments that the real one lacks, so these may not be real.", "This is the lowest state found from 11 collinear starts. On the structure relaxed from parallel spins, rougher runs with fewer k-points give the states these energies in meV per Ti, by the share of Ti–Ti pairs that are opposed: this order (none at 2.50 Å, 2/3 at 3.06 Å and none at 5.00 Å), −3.7; parallel, 0; none at 2.50 Å, all at 3.06 Å and none at 5.00 Å (0.3 μB on only 2/3 of the Ti), +1.0; half at 2.50 Å, all at 3.06 Å and 2/3 at 5.00 Å (0.2 μB on only 2/3 of the Ti), +6.0. With the full k-points, and relaxed only where that promised a gain, this state lies 3.8 meV per Ti below parallel spins. This order promised next to none, so its structure is the one to which the parallel start relaxed. The list leaves out further states, from +6.1 up.", "Band gap (r²SCAN): none, so it is a metal. The density of states at the Fermi level, averaged over about 0.1 eV, is 0.92 per eV per atom. Its spin polarisation is 0%."], "on_the_method": {"caveats": ["Its ground state is ferrimagnetic by opposed spins, unequal in size or number, on sites that are all alike in the starting structure."]}}, "run_times": {"this_calculation": ["VASP, r²SCAN single point, 11 runs: from 2.3 min (8 atoms, 54 k-points, spin-polarised, light settings) to 1.9 h (16 atoms, 128 k-points, spin-polarised, light settings) on 4 vCPUs, summing to 3.5 h.", "VASP, r²SCAN single point, 3 runs (spin-polarised): from 6.6 min (8 atoms, 500 k-points) to 21 min (16 atoms, 128 k-points, light settings) on 16 vCPUs (Intel Xeon), summing to 39 min.", "The learned potential PET-OMat, finite-difference Hessian to precondition DFT's relaxation (8 atoms): 10 s on 4 vCPUs (AMD EPYC).", "VASP, r²SCAN relaxation (8 atoms, 256 k-points, spin-polarised, 2 steps): 3.4 min on 16 vCPUs (Intel Xeon).", "VASP, r²SCAN single point with band energies (8 atoms, 500 k-points, bands at 100 k-points, spin-polarised): 4.2 min on 16 vCPUs (AMD EPYC).", "Together these used 26 vCPU-hours."]}}